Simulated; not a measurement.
{"stack_from_the_bottom_up": "CoSi(001) | about 7.5 N atoms per nm² | CoSi(001)", "subject": "The electrical resistance and the adhesion of a join that holds foreign atoms, such as an etch, a precursor or the air leaves, as at the floor of a via in a chip's wiring.", "series": ["Conductors on both sides of about 7.5 N atoms per nm² (what changes is the conductor)", "About 7.5 foreign atoms per nm² between two crystals of CoSi(001) (what changes is their element)"], "method": {"structure": "Plane-wave PAW r²SCAN in our DFT code, at 0 K, with a smooth cutoff centred on 510 eV and no spin–orbit coupling. The slab has 174 atoms and 77 Å², with vacuum beyond it and a dipole correction. Its crystals share one plane lattice, at which each bulk was relaxed along the normal. Each lead's outer planes keep that bulk's spacing, and the upper ones move as one block. The rest was relaxed with 12 k-points in the plane and 0.2 eV of Gaussian smearing, with spin. The candidate forms were ranked without spin, and only the lowest few were tried with it.", "search": "The learned potentials PET-MAD-XS and PET-MAD proposed forms, in 1,980 relaxations and short anneals. Those varied each crystal's translation and twin, the foreign atoms' places, those of a compound's unlike atoms, and the number of each lead's atoms at its face (by whole formula units), which come from or go to its bulk. The first, independent searches ended 0.00, 0.21, 0.23 and 0.33 J/m² over PET-MAD's lowest, and others went on from their forms, so a lower one may well exist. r²SCAN relaxed 12 forms, and the lowest that kept both leads' crystals whole is given. The faces, their orientation and the repeat were chosen, and the foreign atoms were kept at the join and from forming a gas's molecules, so their loss wasn't tried.", "resistance": "Landauer transmission at zero bias between two semi-infinite perfect crystals, from plane-wave PAW DFT in our DFT code, in r²SCAN, PBEsol and LDA, all on one structure. The junction's potential comes from a slab of 350 atoms, with about 15 Å or more of each crystal, k-points that span 38 Å or more, Fermi–Dirac occupations at 300 K and no search for lower electronic states. Each crystal's potential comes from a bulk run of its own. The plane waves fade out smoothly around 510 eV in r²SCAN, 480 eV in PBEsol and 510 eV in LDA. The conductance per area, G, is averaged over the electrons' energies at 300 K, with the atoms at rest, and is summed over 74 inequivalent k-points in r²SCAN, on a fixed mesh of 12×12. With G₁ and G₂ the perfect crystals' ballistic conductances, the specific resistance is 1/G − (1/G₁ + 1/G₂)/2, a formula that takes the arriving electrons' directions to be randomised. G is both spins' sum, as if they mixed freely in the crystals. 1 fΩ m² is 10⁻¹⁵ Ω m².", "adhesion": "The work of separation is the least that was found for a cut at the join, with the foreign atoms free to take any place on either face, so a fast crack may need more. The leads' atoms only relax after each such move, though that can rebuild a face. None comes from or goes to the bulk on parting, so the faces keep any vacancies of the join. The potentials relaxed 813 partings, and r²SCAN their best 6. Those came from two independent searches, whose works differed by 0.17 J/m² (7.5%). They tried other places for the foreign atoms only in cuts that ran among them or within about a plane of the nearest, though then from any depth, and only relaxed the other cuts. Each half keeps the stack's plane lattice, and was shaken and relaxed by r²SCAN, with no other search for reconstructions. The energies are single points with 24 k-points and 0.15 eV of smearing, extrapolated to none, each with a search for lower electronic states, which tries other magnetic orders in r²SCAN only. PBEsol and RPBE use r²SCAN's structures, scaled evenly to their own mean volume of the two leads."}, "checks_and_errors": {"resistance": "This method missed its lab check. On sharp joins of 27 pairs of elemental metals, the main method differed from the resistances measured in cold, mostly sputtered multilayers by a factor of 1.8 on average, with 16 too high, and several off by over threefold. A magnet counted by a quarter of the sum of its two spins' resistances. Without the 4 pairs that mix most in those samples the mean factor was 1.6. Where two pairs' measurements differ by over 75%, it ordered them rightly 83% of the time. Through a layer of h-BN it was many orders of magnitude under the one measurement, whose transferred sheet may not have been in clean contact. We found no usable measurement for a conducting liner, a residue or a compound's join. As a second code, SIESTA with TBtrans repeated 88 of our smaller junctions in PBEsol, on the same structures and by the same formula. Of those, 53 had a liner or residue, and 81 were drawn at random. It gave no result on 2 more. It hadn't finished 2 more. Our DFT code's whole resistance differed from SIESTA's by a median 1.9%, and by at most 17%.", "adhesion": "Works of adhesion missed our lab check, on 12 similar pairs, nearly all with Cu. Clean cells at 0 K differed from the measurements, most of which were made hot, by 99% of their size on average (10 too high).", "our_tests_of_these_stacks": "In 12 stacks, longer leads with refined k-points moved the resistance by under 4%, but by 9% through graphene. In eight, denser k-points moved the work by under 1%. The structure is far less sure. Nearly tied forms have differed twofold in resistance. In ten such joins a repeat of 1.6 to 2 times the area, with nearly the same amount, changed the resistance by a median 11% and by up to 33%. It changed the work by a median 11% and by up to 43%, except that the weakest join's doubled. Those changes include any misses of the searches. In 12 drawn at random, a search of twice the effort from another seed ended over 0.01 J/m² lower twice and higher twice, by up to 0.09 J/m² (about 4% of a typical work). ", "limits": "A join with foreign atoms is in the lowest form that was found with the conductors' faces free to rearrange, and not as a process would leave it. Leads of one conductor are aligned or twinned, so their clean join has no ordinary grain boundary and little or no resistance, whereas two conductors' has its own. The repeat is too small for wide islands. Semilocal functionals can make an oxide or a halide conduct too well."}, "layers_in_r²SCAN": {"lower CoSi": {"crystal": "B20", "surface_cells": 4, "principal_strains_in_the_plane_percent": [0.0, 0.0], "strain_along_the_normal_percent": 0.0}, "N": {"atoms": {"N": 6}, "atoms_per_nm2": 7.8, "range_of_their_heights_A": 1.99}, "upper CoSi": {"crystal": "B20", "surface_cells": 4, "principal_strains_in_the_plane_percent": [0.0, 0.0], "strain_along_the_normal_percent": 0.0, "least_angle_between_its_closest_rows_and_those_of_the_crystal_below_deg": 0}, "the_conductor's_atoms_at_the_join_beyond_two_perfect_faces": 8}, "resistance": {"by_method": {"r²SCAN": {"specific_resistance_fOhm_m2": 107, "conductance_per_fOhm_m2": 0.008169, "perfect_crystal's_ballistic_conductance_per_fOhm_m2": 0.0657, "percent_of_channels_reflected": 87.6, "specific_resistance_by_spin_fOhm_m2": {"up": 557, "down": 119}, "change_in_the_resistance_on_every_other_k_point_percent": 2.3}, "LDA": {"specific_resistance_fOhm_m2": 36.0, "conductance_per_fOhm_m2": 0.02048, "perfect_crystal's_ballistic_conductance_per_fOhm_m2": 0.0781, "percent_of_channels_reflected": 73.8, "specific_resistance_by_spin_fOhm_m2": {"up": 76.1, "down": 76.2}, "change_in_the_resistance_on_every_other_k_point_percent": 5.6}}, "range_across_methods_as_percent_of_their_mean": 118.5, "what_it_adds_to_a_via_of_10_by_10_nm_in_r²SCAN_ohm": 1070, "spin": "r²SCAN's resistance is with spin, and with moments of up to 1.0 μB at or near the join. Without spin the same structure has 43.2 fΩ m² (60% less), though that slab has about 15 Å of each crystal, k-points that span 57 Å and Fermi–Dirac occupations at 300 K. PBEsol kept moments too, so the value without spin needn't be the truer one.", "r²SCAN_without_spin": {"specific_resistance_fOhm_m2": 43.2, "conductance_per_fOhm_m2": 0.01713, "perfect_crystal's_ballistic_conductance_per_fOhm_m2": 0.0658, "percent_of_channels_reflected": 73.9, "program's_estimate_of_the_k_sum's_error_in_the_conductance_percent": 0.9, "doubts": ["In r²SCAN: the program recommends a higher cutoff, though in four stacks with CoSi one that was 1.6 times as high changed PBEsol's resistance by under 0.3%.", "Some of these results are doubtful; see the notes after them."], "notes_on_the_results": {"doubts": ["In r²SCAN: a crystal's potential in the slab strays from its bulk's by over 0.15 eV somewhere, so the slab may be too short.", "In r²SCAN: a crystal has few channels. "]}}}, "adhesion": {"the weakest cut": {"work_of_separation_J_m2": {"r²SCAN": 2.35, "PBEsol": 2.6, "RPBE": 1.78}, "N_atoms_on_each_half": {"lower": 6, "upper": 0}, "outer_layers_of_each_relaxed_half_ending_at_its_face": {"lower": "4 Co + 4 Si / 3 Co + 3 Si / 6 N + 5 Co + 5 Si (over 2.1 Å)", "upper": "4 Co + 4 Si / 4 Co + 4 Si / 4 Co + 4 Si / 4 Co + 4 Si"}, "work_functions_of_the_parted_faces_in_r²SCAN_eV": {"lower half": 4.99, "upper half": 4.64}}}, "other_low_forms": [{"r²SCAN_energy_over_the_given_form_J_m2": 0.126, "doubts": ["In r²SCAN: the program recommends a higher cutoff, though in four stacks with CoSi one that was 1.6 times as high changed PBEsol's resistance by under 0.3%.", "Some of these results are doubtful; see the notes after them."], "notes_on_the_results": {"doubts": ["In r²SCAN: a crystal has few channels. "]}}, {"r²SCAN_energy_over_the_given_form_J_m2": 0.133, "the_conductor's_atoms_at_the_join_beyond_two_perfect_faces": 10, "doubts": ["In r²SCAN: the program recommends a higher cutoff, though in four stacks with CoSi one that was 1.6 times as high changed PBEsol's resistance by under 0.3%.", "Some of these results are doubtful; see the notes after them."], "notes_on_the_results": {"doubts": ["In r²SCAN: a crystal has few channels. "]}}], "with_copper_for_comparison": {"Cu(111) | about 7.5 N atoms per nm² | Cu(111)": {"specific_resistance_fOhm_m2": {"r²SCAN": 1.45, "PBEsol": 1.42, "LAK": 1.49}, "work_of_separation_J_m2": {"r²SCAN": 2.31, "PBEsol": 2.48, "RPBE": 1.54}, "notes": ["On parting, 9 Cu of the leads moved by over 1 Å (up to 2.1), and the work includes whatever that rebuilding gains."]}}, "bonds_and_charges_in_r²SCAN": {"N": {"its_atoms": {"N": {"atoms": 6, "mean_bader_charge_e": -2.09, "mean_hirshfeld_moment_muB": 0.01}}, "their_neighbours": {"N-N": {"shortest_A": 2.48}, "N-Si": {"shortest_A": 1.75, "within_2.18_A": {"for_each_atom": 2.5, "mean_A": 1.79}}, "N-Co": {"shortest_A": 1.83, "within_2.41_A": {"for_each_atom": 1.7, "mean_A": 2.01}}}, "the_leads'_atoms_within_its_range_of_heights": {"Co": {"atoms": 3, "mean_bader_charge_e": -0.11, "mean_hirshfeld_moment_muB": -0.44}, "Si": {"atoms": 5, "mean_bader_charge_e": 1.29, "mean_hirshfeld_moment_muB": 0.02}}, "the_leads'_atoms_that_it_touches_beyond_that_range": {"Co": {"atoms": 7, "mean_bader_charge_e": -0.13, "mean_hirshfeld_moment_muB": -0.16}, "Si": {"atoms": 4, "mean_bader_charge_e": 1.75, "mean_hirshfeld_moment_muB": 0.01}}}, "the leads' deeper relaxed planes": {"lower CoSi": {"Co": {"atoms": 16, "mean_bader_charge_e": -0.48, "mean_hirshfeld_moment_muB": -0.3}, "Si": {"atoms": 16, "mean_bader_charge_e": 0.51, "mean_hirshfeld_moment_muB": 0.02}}, "upper CoSi": {"Co": {"atoms": 16, "mean_bader_charge_e": -0.51, "mean_hirshfeld_moment_muB": 0.03}, "Si": {"atoms": 16, "mean_bader_charge_e": 0.51, "mean_hirshfeld_moment_muB": 0.0}}}, "net_bader_charge_e_per_nm2": {"N": -16.4}}, "notes": ["From the bottom up, the repeat's layers of atoms around the N are 4 Co + 4 Si / 4 Co + 4 Si / 13 Si + 12 Co + 6 N (over 3.6 Å) / 8 Co + 7 Si (over 1.1 Å) / 4 Co + 4 Si, with 0.9, 3.0, 3.4 and 1.7 Å between their mean heights. The plane there that the fewest bonds between the leads' atoms cross has 40% as many as in the lower crystal, counting a bond as fading from 2.36 to 2.64 Å.", "On parting, 7 Si + 4 Co of the leads moved by over 1 Å (up to 3.1), and the work includes whatever that rebuilding gains.", "In r²SCAN, PBEsol and LDA: a crystal has few channels. ", "In r²SCAN, PBEsol and LDA: the program recommends a higher cutoff, though in four stacks with CoSi one that was 1.6 times as high changed PBEsol's resistance by under 0.3%.", "In PBEsol and LDA: a crystal's potential in the slab strays from its bulk's by over 0.15 eV somewhere, so the slab may be too short.", "In PBEsol and LDA: some or all of the moments that the run started with faded.", "The largest moment between the leads is 1.0 μB in r²SCAN, 0.2 μB in PBEsol and 0.0 μB in LDA.", "r²SCAN found moments of up to 1.1 μB in the stack, 1.7 μB in the lower half and 1.1 μB in the upper half, counting the slab's far faces.", "RPBE found moments of up to 0.6 μB in the stack, 1.3 μB in the lower half and 0.6 μB in the upper half, counting the slab's far faces.", "PBEsol found moments of up to 1.0 μB in the lower half, counting the slab's far faces."], "structure": {"about": "The relaxed slab. Its first 32 atoms and its next 32 are perfect crystal, which the lower and the upper lead continue.", "cell_A": [[8.7648, 0.0, 0.0], [0.0, 8.7648, 0.0], [0.0, 0.0, 37.0]], "atoms_A": [["Co", 3.106, 2.191, 9.606], ["Co", 3.106, 6.574, 9.606], ["Co", 7.488, 2.191, 9.606], ["Co", 7.488, 6.574, 9.606], ["Si", 2.238, 0.047, 9.559], ["Si", 2.238, 4.429, 9.559], ["Si", 6.621, 0.047, 9.559], ["Si", 6.621, 4.429, 9.559], ["Si", 0.868, 2.238, 8.738], ["Si", 0.868, 6.621, 8.738], ["Si", 5.25, 2.238, 8.738], ["Si", 5.25, 6.621, 8.738], ["Co", 0.0, 0.0, 8.691], ["Co", 0.0, 4.382, 8.691], ["Co", 4.382, 0.0, 8.691], ["Co", 4.382, 4.382, 8.691], ["Co", 2.191, 0.915, 7.415], ["Co", 2.191, 5.297, 7.415], ["Co", 6.574, 0.915, 7.415], ["Co", 6.574, 5.297, 7.415], ["Si", 3.059, 3.059, 7.368], ["Si", 3.059, 7.441, 7.368], ["Si", 7.441, 3.059, 7.368], ["Si", 7.441, 7.441, 7.368], ["Si", 0.047, 0.868, 6.547], ["Si", 0.047, 5.25, 6.547], ["Si", 4.429, 0.868, 6.547], ["Si", 4.429, 5.25, 6.547], ["Co", 0.915, 3.106, 6.5], ["Co", 0.915, 7.488, 6.5], ["Co", 5.297, 3.106, 6.5], ["Co", 5.297, 7.488, 6.5], ["Co", 5.666, 6.844, 26.444], ["Co", 5.666, 2.462, 26.444], ["Co", 1.284, 6.844, 26.444], ["Co", 1.284, 2.462, 26.444], ["Si", 4.798, 4.606, 26.491], ["Si", 4.798, 0.223, 26.491], ["Si", 0.416, 4.606, 26.491], ["Si", 0.416, 0.223, 26.491], ["Si", 7.81, 6.797, 27.312], ["Si", 7.81, 2.414, 27.312], ["Si", 3.428, 6.797, 27.312], ["Si", 3.428, 2.414, 27.312], ["Co", 6.943, 4.653, 27.359], ["Co", 6.943, 0.27, 27.359], ["Co", 2.56, 4.653, 27.359], ["Co", 2.56, 0.27, 27.359], ["Co", 4.751, 3.738, 28.635], ["Co", 4.751, 8.12, 28.635], ["Co", 0.369, 3.738, 28.635], ["Co", 0.369, 8.12, 28.635], ["Si", 5.619, 5.976, 28.682], ["Si", 5.619, 1.594, 28.682], ["Si", 1.237, 5.976, 28.682], ["Si", 1.237, 1.594, 28.682], ["Si", 6.99, 3.785, 29.503], ["Si", 6.99, 8.168, 29.503], ["Si", 2.607, 3.785, 29.503], ["Si", 2.607, 8.168, 29.503], ["Co", 7.857, 5.929, 29.55], ["Co", 7.857, 1.547, 29.55], ["Co", 3.475, 5.929, 29.55], ["Co", 3.475, 1.547, 29.55], ["Co", 2.022, 0.925, 16.287], ["Co", 0.057, 4.098, 17.425], ["Co", 6.492, 1.006, 16.148], ["Co", 6.661, 5.39, 16.244], ["Si", 2.598, 3.118, 16.98], ["Si", 1.864, 7.533, 17.156], ["Si", 7.351, 3.105, 16.145], ["Si", 7.461, 7.705, 16.114], ["Si", 8.744, 0.928, 15.371], ["Si", 0.204, 5.341, 15.51], ["Si", 4.37, 0.868, 15.289], ["Si", 4.007, 5.776, 16.005], ["Co", 0.978, 3.161, 15.263], ["Co", 0.815, 7.564, 15.222], ["Co", 5.258, 3.152, 15.211], ["Co", 5.323, 7.552, 15.19], ["Co", 3.083, 2.158, 13.974], ["Co", 3.139, 6.514, 14.023], ["Co", 7.465, 2.22, 14.009], ["Co", 7.526, 6.572, 14.035], ["Si", 2.266, -0.007, 14.053], ["Si", 2.311, 4.438, 14.048], ["Si", 6.604, 0.088, 13.928], ["Si", 6.586, 4.497, 14.034], ["Si", 0.854, 2.247, 13.167], ["Si", 0.9, 6.601, 13.172], ["Si", 5.229, 2.252, 13.122], ["Si", 5.226, 6.591, 13.164], ["Co", 8.728, 8.742, 13.059], ["Co", 8.724, 4.389, 13.123], ["Co", 4.341, 8.752, 13.067], ["Co", 4.354, 4.355, 13.024], ["Co", 2.169, 0.897, 11.857], ["Co", 2.199, 5.299, 11.832], ["Co", 6.569, 0.932, 11.804], ["Co", 6.574, 5.304, 11.84], ["Si", 3.034, 3.046, 11.753], ["Si", 3.054, 7.423, 11.767], ["Si", 7.442, 3.068, 11.774], ["Si", 7.433, 7.441, 11.751], ["Si", 0.047, 0.876, 10.943], ["Si", 0.054, 5.254, 10.961], ["Si", 4.427, 0.868, 10.936], ["Si", 4.432, 5.26, 10.931], ["Co", 0.903, 3.111, 10.903], ["Co", 0.924, 7.497, 10.899], ["Co", 5.306, 3.125, 10.89], ["Co", 5.297, 7.485, 10.895], ["Co", 4.862, 3.709, 19.871], ["Co", 4.706, 8.174, 19.813], ["Co", 0.439, 3.592, 19.741], ["Co", 0.409, 8.113, 19.87], ["Si", 5.551, 5.946, 19.83], ["Si", 5.621, 1.542, 19.925], ["Si", 2.439, 5.637, 18.826], ["Si", 1.296, 1.566, 20.156], ["Si", 7.008, 3.779, 20.557], ["Si", 6.975, 8.083, 20.661], ["Si", 2.653, 3.759, 20.695], ["Si", 2.623, 8.072, 20.646], ["Co", 7.762, 5.884, 20.791], ["Co", 7.848, 1.501, 20.764], ["Co", 3.49, 5.854, 20.787], ["Co", 3.499, 1.558, 20.837], ["Co", 5.641, 6.838, 22.046], ["Co", 5.69, 2.458, 22.058], ["Co", 1.289, 6.839, 22.05], ["Co", 1.262, 2.49, 22.112], ["Si", 4.829, 4.586, 22.084], ["Si", 4.79, 0.199, 22.075], ["Si", 0.463, 4.631, 21.953], ["Si", 0.384, 0.182, 22.095], ["Si", 7.803, 6.785, 22.9], ["Si", 7.802, 2.422, 22.913], ["Si", 3.423, 6.793, 22.914], ["Si", 3.434, 2.421, 22.934], ["Co", 6.927, 4.653, 22.965], ["Co", 6.922, 0.264, 22.947], ["Co", 2.547, 4.669, 22.966], ["Co", 2.523, 0.263, 22.968], ["Co", 4.755, 3.735, 24.247], ["Co", 4.754, 8.115, 24.241], ["Co", 0.363, 3.752, 24.23], ["Co", 0.369, 8.106, 24.231], ["Si", 5.616, 5.97, 24.292], ["Si", 5.619, 1.587, 24.29], ["Si", 1.226, 5.964, 24.294], ["Si", 1.226, 1.598, 24.3], ["Si", 6.997, 3.782, 25.102], ["Si", 6.988, 8.163, 25.098], ["Si", 2.602, 3.784, 25.1], ["Si", 2.611, 8.16, 25.103], ["Co", 7.853, 5.933, 25.157], ["Co", 7.854, 1.539, 25.159], ["Co", 3.473, 5.923, 25.161], ["Co", 3.471, 1.543, 25.155], ["Co", 6.952, 0.114, 18.553], ["N", 1.043, 6.744, 18.538], ["Si", 8.246, 5.958, 18.62], ["Si", 4.83, 0.501, 17.713], ["N", 3.26, 6.444, 17.457], ["N", 7.18, 7.028, 17.702], ["Co", 5.272, 6.83, 17.719], ["N", 1.807, 4.063, 18.286], ["Co", 2.38, 0.548, 18.667], ["Si", 5.362, 4.266, 17.754], ["N", 3.388, 1.593, 17.547], ["N", 4.04, 4.052, 16.547], ["Co", 6.961, 2.669, 18.409], ["Si", 0.064, 1.287, 18.098]]}, "run_times": ["r²SCAN relaxation of a bulk crystal, in our DFT code (8 atoms): 12 s on 8 vCPUs (AMD EPYC).", "r²SCAN relaxation of the bulk crystals on their common plane lattice, in our DFT code (8 atoms): 23 s on 16 vCPUs (AMD EPYC).", "search for the stack's forms with the learned potentials PET-MAD-XS and PET-MAD, 7 runs (164 to 174 atoms): 1,441 to 5,546 s each on 16 vCPUs (AMD EPYC, Intel Xeon).", "r²SCAN relaxation of the stack, in our DFT code, 15 runs (164 to 178 atoms): 16 to 83 s each on one H200.", "r²SCAN single point of a strained bulk crystal, in our DFT code (8 atoms): 29 s on 16 vCPUs (AMD EPYC).", "r²SCAN single point, in our DFT code, 10 runs (80 to 176 atoms): 53 to 574 s each on one H200.", "search for the weakest cut with the learned potentials PET-MAD-XS and PET-MAD, 2 runs (174 atoms): 350 to 494 s each on 16 vCPUs (AMD EPYC).", "r²SCAN relaxation of one of the parted halves, in our DFT code, 14 runs (80 to 94 atoms): 10 to 32 s each on one H200.", "PBEsol relaxation of a bulk crystal, in our DFT code (8 atoms): 13 s on 16 vCPUs (AMD EPYC).", "PBEsol single point, in our DFT code, 3 runs (80 to 174 atoms): 19 to 59 s each on one H200.", "RPBE relaxation of a bulk crystal, in our DFT code (8 atoms): 17 s on 16 vCPUs (AMD EPYC).", "RPBE single point, in our DFT code, 3 runs (80 to 174 atoms): 20 to 43 s each on one H200.", "r²SCAN transmission in our DFT code, 5 runs (350 to 352 atoms): 327 to 1,104 s each on one H100.", "PBEsol transmission in our DFT code (350 atoms): 483 s on one H100.", "LDA transmission in our DFT code (350 atoms): 407 s on one H100."]}